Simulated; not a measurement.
{"step": "CH3CHCH* → CH2CHCH* + H*", "face": "NiSi(111)", "about": "Part of a network of reactions for the thermal atomic layer deposition of NiSi on itself. The slab was cut from the crystal at rev-vdW-DF2's lattice (a = 5.156, b = 3.364, c = 5.600 Å), and is 8.2 Å thick, with its lowest 57% of atoms held and Ni and Si outermost. In rev-vdW-DF2 it had the lowest surface energy, by only 1 to 3%, of 39 endings of 9 low-index faces that aren't polar, each in its smallest cell, at chemical potentials midway between those of the film's equilibria with its two neighbouring solids. In rev-vdW-DF2's tests of this slab with Cl, CO and an adatom, a finer k-mesh than the energies' moved an energy of adsorption by up to 0.01 eV (0.8%), a wider cell (where the site was the same) by 0.009 eV (0.7%), and more held layers by 0.03 eV (2.3%), where the percentages are of those energies' mean size.", "method": "Plane-wave PAW DFT in our DFT code. rev-vdW-DF2 made the structures and vibrations, from starts that learned potentials proposed, and r²SCAN+rVV10, optB88-vdW and RPBE are single points on those structures. optB88-vdW is close kin to rev-vdW-DF2, so their agreement shows little, and RPBE has no dispersion, so it binds large fragments too weakly. A star marks what is adsorbed. Each fragment is alone in its cell on a clean face, where a film that grows is crowded and rough. Energies are electronic, with no zero-point energy unless they say so. The slab is Ni42Si48, with its lowest 51 atoms held, in a cell of 1.16 nm² by 25 Å, with a dipole correction. Its k-mesh is 2×2 shifted for structures and 3×3 shifted for energies, which are extrapolated from a Gaussian smearing of 0.2 eV. Each energy had a search for lower electronic states. rev-vdW-DF2's also tested for a magnet, and the other methods have spin only where it found one. Wavenumbers are with the slab held still, so by the reduced mass the stretch of a bond to one of its atoms is too low, by up to about half where that atom is much the lighter. Reactants and products are each at their lowest found, and apart, from runs that aren't among those timed here. Atoms count as bonded within 1.22 times the sum of their covalent radii plus 0.1 Å, and hollows of different stacking aren't told apart.", "search": "The learned potential PET-MAD began 18 scans and 40 guesses with the bonds half made, and refined the lowest, which it also tried at 24 other places. Another learned potential climbed from 32 copies of the lowest tops. DFT tried 1 of the lowest paths, and a lower one may exist. Moves between sites and conformers are taken to be faster than the step. One calculator jumped between all these structures, which is the likely cause of any warning on its trajectory's energy.", "known_errors": ["Against 15 barriers of small molecules on Ru, Rh, Ir and NiAl, derived from measurements (three are those of functionals that match molecular beams, one of them RPBE), the mean absolute error was 0.41 eV (46% of the mean size) in rev-vdW-DF2, 0.50 (55%) in r²SCAN+rVV10, 0.35 (39%) in optB88-vdW and 0.16 (18%) in RPBE. On average rev-vdW-DF2 put the 7 from the gas 0.56 eV (77%) too low, the 5 splittings on the surface 0.29 eV (31%) too low and the 3 recombinations 0.28 eV (22%) too high. In rev-vdW-DF2, 29 differences between them of over 0.2 eV (0.87 on average) were 58% off, and 86% had the right sign. So rev-vdW-DF2 missed our pass mark (0.2 eV and 25%, with differences under 50% off and 85% right in sign). RPBE met it. Trends between faces are barely tested. No measured case had a halogen, a precursor or a large ligand, or was on Mo or a silicide.", "A random 162 steps were searched again on PET-MAD alone, about three times as hard and from another seed. In rev-vdW-DF2 its top was over 0.1 eV lower (about 14% of a typical barrier) in 24, and that much higher in 11. Only 10 of the lower ones were converged saddles that lead to the products, and those were at most 0.5 eV lower.", "As a test of the program alone, VASP made r²SCAN+rVV10 single points on the same structures for 1099 steps of smaller fragments without spin. Its barriers differed from our DFT code's by a mean 0.004 eV (0.6% of their mean size), and by at most 0.03."], "outcome": "The top is a saddle that was converged on DFT's forces, with a negative curvature along its mode. DFT relaxations from its two sides gave the structures before and after it. Those could stop at 0.05 eV/Å, so either may be a shelf and no true minimum.", "top_above_the_reactants_eV": {"rev-vdW-DF2": 1.48, "r²SCAN+rVV10": 1.51, "optB88-vdW": 1.6, "RPBE": 1.65, "range": "0.17 eV, 11% of their mean size (0.12 eV without RPBE)"}, "reaction_energy_eV": {"rev-vdW-DF2": 0.13, "r²SCAN+rVV10": 0.01, "optB88-vdW": 0.13, "RPBE": 0.18, "range": "0.17 eV, 151% of their mean size (0.12 eV without RPBE)", "signs": "too near zero to tell"}, "rates": {"about": "By transition-state theory, at kT/h over the highest in free energy of the top and the two sides, with no tunnelling, diffusion or count of equivalent paths. Where two fragments meet, a constant is per site, and is to be multiplied by both coverages. The adsorbate's atoms vibrate harmonically on a rigid slab, with imaginary modes and those under 50 cm⁻¹ raised to that, which understates the entropy of what is loosely bound.", "°C": [200, 300, 400], "forward": {"rev-vdW-DF2_zero_point_change_to_the_top_eV": -0.16, "rev-vdW-DF2_prefactor_over_the_top_at_300_°C_per_s": "3.0e+12", "log10_rate_constant_per_s": {"rev-vdW-DF2": [-1.7, 0.8, 2.6], "r²SCAN+rVV10": [-1.9, 0.6, 2.4], "optB88-vdW": [-2.9, -0.2, 1.8], "RPBE": [-3.5, -0.6, 1.4], "range": [1.8, 1.4, 1.2], "range_without_RPBE": [1.2, 1.0, 0.8]}}, "backward": {"rev-vdW-DF2_zero_point_change_to_the_top_eV": -0.06, "rev-vdW-DF2_prefactor_over_the_top_at_300_°C_per_s": "3.9e+12", "log10_rate_constant_per_s": {"rev-vdW-DF2": [-1.2, 1.2, 2.9], "r²SCAN+rVV10": [-2.8, -0.1, 1.8], "optB88-vdW": [-2.4, 0.3, 2.1], "RPBE": [-2.4, 0.2, 2.1], "range": [1.6, 1.3, 1.1], "range_without_RPBE": [1.6, 1.3, 1.1]}}}, "in_rev-vdW-DF2": {"apart": {"CH3CHCH*": "C to 2 Si; C to 1 Si", "CH2CHCH*": "C to 1 Ni and 1 Si; C to 1 Ni; C to 1 Si", "H*": "H to 1 Si"}, "along_the_path": {"before": {"eV_against_the_top_on_the_structures_mesh": -1.5, "parting_C5–H8_Å": 1.1, "bonded": "C to 2 Si; C to 1 Si"}, "top": {"eV_against_the_top_on_the_structures_mesh": 0.0, "parting_C5–H8_Å": 1.75, "bonded": "C to 2 Si; C to 1 Si; C to 1 Ni; H to 1 Ni"}, "after": {"eV_against_the_top_on_the_structures_mesh": -0.35, "parting_C5–H8_Å": 2.63, "bonded": "C to 2 Si; C to 1 Si; C to 1 Ni; H to 1 Ni and 1 Si"}}, "at_the_top": {"bonds_to_the_slab_Å": {"C1–Si(s)": [1.93, 1.95], "C3–Si(s)": [1.94], "C5–Ni(s)": [2.16], "H8–Ni(s)": [1.5]}, "own_bonds_Å": {"C1–H2": 1.1, "C1–C3": 1.55, "C3–H4": 1.11, "C3–C5": 1.52, "C5–H6": 1.1, "C5–H7": 1.1}, "bader_charge_e": -1.95, "bader_charges_e": {"C1": -1.25, "H2": 0.04, "C3": -0.56, "H4": 0.02, "C5": -0.15, "H6": 0.03, "H7": 0.01, "H8": -0.09}, "work_function_eV": {"clean": 4.92, "with_it": 4.46}, "d_band_centre_of_the_bonded_atoms_when_clean_eV": -2.02, "largest_move_of_a_slab_atom_Å": 0.21, "wavenumbers_cm-1": "885i 204 253 344 383 424 508 581 631 755 851 858 963 977 1030 1103 1127 1205 1405 1901 2905 2947 2950 3014", "structure_Å": "C1 0.00 0.00 1.07; H2 -0.59 -0.40 1.91; C3 1.25 0.78 1.55; H4 1.00 1.45 2.39; C5 2.41 -0.17 1.86; H6 2.12 -1.13 2.32; H7 3.17 0.31 2.49; H8 3.86 -0.23 0.88; Si(s) -1.08 0.89 -0.24; Si(s) 0.66 -1.26 -0.25; Si(s) 1.97 1.65 -0.03; Ni(s) 2.90 -0.70 -0.17"}}, "run_times": ["a search for a fragment's poses with the learned potential PET-MAD (98 atoms): 540 s on 16 vCPUs (AMD EPYC).", "a search for a step's saddles with the learned potential PET-MAD (98 atoms): 381 s on 16 vCPUs (AMD EPYC).", "rev-vdW-DF2 search for a saddle and its ends in our DFT code, with the learned potential PET-MAD choosing the steps (98 atoms): 512 s on 16 vCPUs (AMD EPYC).", "rev-vdW-DF2 relaxation of a slab in our DFT code (90 atoms): 40 s on 16 vCPUs (AMD EPYC).", "rev-vdW-DF2 single point on a slab in our DFT code, with a search for lower electronic states, 3 runs (90 to 98 atoms): 27 to 345 s each on 16 vCPUs (AMD EPYC).", "r²SCAN+rVV10 single point on a slab in our DFT code, with a search for lower electronic states, 2 runs (90 to 98 atoms): 126 to 175 s each on 16 vCPUs (AMD EPYC).", "optB88-vdW single point on a slab in our DFT code, with a search for lower electronic states, 2 runs (90 to 98 atoms): 44 to 71 s each on 16 vCPUs (AMD EPYC).", "RPBE single point on a slab in our DFT code, with a search for lower electronic states, 2 runs (90 to 98 atoms): 29 to 65 s each on 16 vCPUs (AMD EPYC).", "searches for saddles and their ends with a learned potential, and not DFT (98 atoms): 16 s on one shared H100.", "rev-vdW-DF2 force constants of an adsorbate by finite differences in our DFT code, 2 runs (98 atoms): 443 to 472 s each on 16 vCPUs (AMD EPYC)."]}